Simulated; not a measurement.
{"formula": "NiIr3Sb8", "space_group": "P2/m", "property": "electric field gradients and quadrupole couplings", "method": {"name": "r²SCAN", "program": "our DFT code", "known_error": "These runs use's own PAW data, which differ from the ground state's."}, "notes": ["The gradients are for atoms at rest. Vzz is the tensor's principal value of largest size. A coupling is the size of eQVzz/h, for the isotope's tabulated quadrupole moment Q (Stone, IAEA, INDC(NDS)-0833, 2021). A site's number counts its element's sites in the structure's order.", "Spin–orbit coupling is left out, which can move the gradients at and beside Ir and Sb. In our tests it moved some heavy elements' by next to nothing, and Bi's in Bi₂Se₃ by over half."], "structure": {"cell": {"a": 5.412, "b": 3.806, "c": 13.036, "beta": 89.94}, "sites": [["Ni", "1a", 0, 0, 0], ["Ir", "1c", 0, 0, 0.5], ["Ir", "2n", 0.4985, 0.5, 0.7535], ["Sb", "2m", 0.2025, 0, 0.1776], ["Sb", "2m", 0.2057, 0, 0.6826], ["Sb", "2n", 0.2859, 0.5, 0.9345], ["Sb", "2n", 0.2963, 0.5, 0.4304]], "relaxed_in": "r²SCAN", "starting_structure": "a calculated one, made by putting other elements into a structure from the Materials Project or the Crystallography Open Database and relaxing it with the learned potential PET-OMat"}, "values": {"sites": {"Ni": {"Vzz_1e21_V_per_m2": -2.54, "asymmetry": 0.37, "isotope": "61Ni", "quadrupole_coupling_size_MHz": 9.96, "highest_NQR_line_MHz": 5.09}, "Ir1": {"Vzz_1e21_V_per_m2": 19.6, "asymmetry": 0.34, "Vzz_axis": "along b", "isotope": "191Ir", "quadrupole_coupling_size_MHz": 387, "highest_NQR_line_MHz": 197}, "Ir2": {"Vzz_1e21_V_per_m2": 17.6, "asymmetry": 0.39, "Vzz_axis": "along b", "isotope": "191Ir", "quadrupole_coupling_size_MHz": 347, "highest_NQR_line_MHz": 178}, "Sb1": {"Vzz_1e21_V_per_m2": -9.27, "asymmetry": 0.42, "isotope": "121Sb", "quadrupole_coupling_size_MHz": 122, "highest_NQR_line_MHz": 35.4}, "Sb2": {"Vzz_1e21_V_per_m2": -16.6, "asymmetry": 0.34, "isotope": "121Sb", "quadrupole_coupling_size_MHz": 217, "highest_NQR_line_MHz": 63.8}, "Sb3": {"Vzz_1e21_V_per_m2": -16.3, "asymmetry": 0.33, "isotope": "121Sb", "quadrupole_coupling_size_MHz": 213, "highest_NQR_line_MHz": 62.7}, "Sb4": {"Vzz_1e21_V_per_m2": -14.2, "asymmetry": 0.22, "isotope": "121Sb", "quadrupole_coupling_size_MHz": 187, "highest_NQR_line_MHz": 55.4}}}, "ground_state": {"method": "r²SCAN", "program": "our DFT code", "energy_above_hull_meV_per_atom": 49, "magnetic_order": "none"}, "notes_on_the_results": {"notes": ["By Löwdin's projections in our DFT code, Ir1's d orbitals hold 8.21 electrons, and dxy + dx²−y² − (dxz + dyz)/2 − dz² is −0.02, with z along the axis of Vzz; Ir2's d orbitals hold 8.20 electrons, and dxy + dx²−y² − (dxz + dyz)/2 − dz² is −0.02, with z along the axis of Vzz. These counts move charge from anions to cations, so they compare only between sites with like neighbours, and to about 0.03 electron. A positive imbalance makes Vzz more positive, but uneven p orbitals, which aren't counted, often outweigh it.", "The gradient at Ir1 and Ir2 is less sure than the known error says.", "The gradient at Ni is less sure than the known error says. In our repeats of gradients over 0.3 × 10²¹ V/m² that passed our other checks, our DFT code's and VASP's sizes differed by over a quarter at 17 of 48 sites of Ni, against 4% of the sites of most other elements.", "At Ni, Sb1, Sb2, Sb3 and Sb4, a coarser mesh of k-points may change the gradient by up to a quarter, or by 0.04 × 10²¹ V/m² where it is small."]}, "run_times": {"this_property": ["Our DFT code, r²SCAN single point with electric field gradients (12 atoms, 702 k-points): 78 s on 16 vCPUs (Intel Xeon).", "Our DFT code, r²SCAN single point with electric field gradients on a coarser k-mesh as a check (12 atoms, 320 k-points): 70 s on 4 vCPUs (Intel Xeon).", "Our DFT code, r²SCAN single point (12 atoms, 320 k-points): 24 s on 16 vCPUs (AMD EPYC).", "Together these used 32 vCPU-minutes."]}}